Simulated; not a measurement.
{"formula": "ScMg3Zr3", "space_group": "P6_3/m", "property": "plasma frequency and Fermi velocity", "method": {"name": "r²SCAN", "program": "The DFT code and BoltzTraP2 26.3.1", "known_error": "In our tests on 28 metals, its plasma frequencies missed the measured ones by 13% in the median and were mostly too high, most of all in the magnets Fe and FeSn, at 1.7 and 2.6 times the measured."}, "notes": ["BoltzTraP2 interpolated the bands from 546 irreducible k-points. The sums over the Fermi surface are at 300 K, without spin–orbit coupling. The plasma frequency is Drude's, unscreened. All electrons are taken to have one mean free path λ, which isn't calculated. Correlations that make electrons heavier are left out."], "structure": {"cell": {"a": 8.56, "c": 5.033}, "sites": [["Sc", "2c", "1/3", "2/3", 0.25], ["Mg", "6h", 0.0483, 0.2382, 0.25], ["Zr", "6h", 0.475, 0.3739, 0.25]], "relaxed_in": "r²SCAN", "starting_structure": "a calculated one from the Alexandria database"}, "values": {"plasma_frequency_eV": 2.13, "rms_fermi_velocity_1e5_m_per_s": 2.18, "resistivity_times_mean_free_path_1e-16_ohm_m2": 25.5, "lowest_plasma_frequency_eV": 1.88, "highest_plasma_frequency_eV": 2.56, "resistivity_times_mean_free_path_along_best_axis_1e-16_ohm_m2": 17.6, "resistivity_times_mean_free_path_along_worst_axis_1e-16_ohm_m2": 32.7}, "ground_state": {"method": "r²SCAN", "program": "dft", "energy_above_hull_meV_per_atom": 75, "magnetic_order": "none"}, "notes_on_the_results": {"notes": ["The plasma frequency is 1.88 eV in the ab plane and 2.56 along c, with a root mean square of 2.13. On their own k-mesh, these sums have 0.83 states per eV and atom at the Fermi level.", "The resistivity times λ is 32.7 × 10⁻¹⁶ Ω m² in the ab plane and 17.6 along c, with a harmonic mean of 25.5."]}, "run_times": {"this_property": ["r²SCAN single point with band energies, 7 runs (14 atoms, 200 k-points): from 8 s (bands at 84 k-points) to 28 s (bands at 546 k-points) on 16 vCPUs, summing to 2.1 min.", "BoltzTraP2, band interpolation and Boltzmann transport, 4 runs (14 atoms): from 4 s (10 bands, 40 irreducible k-points) to 6 s (12 bands, 546 irreducible k-points) on 4 vCPUs (AMD EPYC), summing to 18 s.", "Together these used 34 vCPU-minutes."]}}